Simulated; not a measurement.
{"step": "Si–H + H in a bond of the channel → bare Si + H₂, in a cell of charge −1", "site": "a dangling bond on Si, backed by three Si (a centre of the Pb family)", "place": "0.9 Å into the Si from interface 1, Si(001) under Si₄O₅N₂", "stack": "Si₄O₅N₂ on Si(001)", "series": ["H that takes the H off one passivated site (at H119, a dangling bond on Si, backed by three Si (a centre of the Pb family)) in a stack of Si₄O₅N₂ on Si(001), by that H", "the step X–H + H in a bond of the channel → bare X + H₂, in a cell of charge −1 (X is the site's own atom), at the dangling bonds in a stack of Si₄O₅N₂ on Si(001)"], "model": "The clean cell has 236 atoms and is 11.5 × 11.5 Å in the plane. It repeats 18 Å of Si and 11 Å of amorphous Si₄O₅N₂, with no vacuum. In the plane the Si has r²SCAN's lattice constant (a = 5.444 Å). The film is one small, fully bonded network of about 2.4 g/cm³, which stands in for the glass. The channel's atoms with one, two and three bonds to O or N number 4, 4 and 1 at interface 1, and 4, 5 and 3 at interface 2. The cell is one of 48 networks that were annealed by switching bonds under a model of springs, with six H atoms on chosen sorts of site. The learned potential PET-MAD relaxed the lowest, and r²SCAN chose among eight for a low energy, a clean gap, a small field in the channel and a usual density. The cell was aged until 47 anneals and pushes with PET-MAD proposed nothing that r²SCAN put 0.01 eV lower. r²SCAN then relaxed its atoms and its period. A real interface has many local structures, and this is only one.", "method": "Plane-wave PAW DFT in our DFT code, with waves that fade out about a cutoff of 510 eV and end at 561, the one k-point (¼, ¼, ¼) and 0.01 eV of Gaussian smearing. A model of springs sketched routes for this step, with its possible partners and the sides from which they meet. A learned potential followed those, and proposed 4 routes. The meta-GGA r²SCAN took a single point at each one's top, and relaxed the ends of each, with all atoms free in a fixed lattice. It ran a climbing-image nudged elastic band of five inner images on 2 of them, and the one with about the lowest top is given, with a preference for the named bonds and for low ends. The screened hybrid HSE06 then relaxed that route's ends and band again. The values in the double range-separated hybrid HISS are single points on HSE06's structures. A charge's periodic images are removed by this study's own solution of Komsa and Pasquarello's model for layered dielectrics. A band edge is the bulk's in the same functional, lined up by the potential in its layer. Every functional's start, top and end were solved with a search for lower electronic states. This is one step at one site of one model, and another mechanism can be lower. The energies have no vibrations, tunnelling or temperature.", "known_errors": "Against 10 measured activation energies of H₂'s reaction with dangling bonds and of the H's loss, with zero-point terms, HSE06 was 0.35 eV off on average (16% of their size). That missed our marks, but beat predicting no change between like cases. The others' mean misses were: HISS 0.36 eV (17%), r²SCAN 0.39 eV (18%). At the Si and Ge of a channel, its barriers counted from H₂ in the gas were on average 0.33 eV too low (21%), and its energies to free an H atom 0.48 eV too high (18%). Some of the measured barriers count from H₂ dissolved in the oxide, which could move that first error by 0.1 eV (6%) either way. Those are all in Si, SiGe, SiC or SiO₂, and no other material's, passivant's or step's energy was checked. In 162 cases drawn at random, a wider search from another seed found a top over 0.1 eV lower in r²SCAN for 11, by up to 1.05 eV (65% of its barrier). In 124 cases, VASP's r²SCAN barrier on the same structures differed by 0.01 eV on average (0.9%). A site alone was relaxed once from the clean stack's structure, with no search for lower forms. ", "notes": ["In HSE06 and r²SCAN H238 starts on Si105 alone, and not midway in a bond."], "conventions": "The reaction energy is the end's less the start's. Each is this route's own local minimum, with the reactants or the products side by side, and their lowest form can lie well under it. Atoms keep their numbers in the clean stack, but for added ones and the site's own H, which follow those, and z runs across the layers. Each near atom is given in one periodic image, so a bond may cross the cell's edge. An IAO charge is an atom's charge in our DFT code's intrinsic atomic orbitals. This thin cell's gap is wider than the bulk's, so it can hold a carrier on atoms that it would leave in a thick layer.", "bonds_in_HSE06": {"broken": ["Si105–H238", "Si112–H237"], "formed": ["H237–H238"]}, "barrier_eV": {"HSE06": 0.73, "HISS": 0.85, "r²SCAN": 0.64}, "reverse_barrier_eV": {"HSE06": 0.28, "HISS": 0.36, "r²SCAN": 0.22}, "reaction_energy_eV": {"HSE06": 0.45, "HISS": 0.49, "r²SCAN": 0.42}, "eV over the neutral dangling bond alone, H₂ in the gas and an electron at the conduction edge of Si": {"start": {"HSE06": 0.13, "HISS": 0.13, "r²SCAN": 0.22}, "top": {"HSE06": 0.86, "HISS": 0.98, "r²SCAN": 0.86}, "end": {"HSE06": 0.58, "HISS": 0.62, "r²SCAN": 0.64}}, "agreement_of_the_functionals": {"spread_of_the_barrier": "0.21 eV, or 29% of HSE06's barrier", "all_give_the_reaction_energy_one_sign": true}, "paths": {"HSE06": {"distance_along_it_angstrom": [0.0, 0.46, 0.88, 1.37, 1.78, 2.16, 2.61], "uncorrected_energy_eV": [0.0, 0.09, 0.33, 0.72, 0.58, 0.48, 0.43], "lengths_angstrom": {"Si105–H238": [1.57, 1.56, 1.56, 1.81, 2.12, 2.35, 2.56], "Si109–H238": [2.79, 2.77, 2.71, 2.69, 2.79, 2.92, 3.01], "Si112–H237": [1.5, 1.49, 1.52, 1.79, 2.08, 2.24, 2.29], "H237–H238": [2.18, 1.93, 1.56, 0.98, 0.8, 0.77, 0.77]}}, "r²SCAN": {"distance_along_it_angstrom": [0.0, 0.48, 0.92, 1.36, 1.75, 2.12, 2.55], "uncorrected_energy_eV": [0.0, 0.1, 0.35, 0.63, 0.54, 0.44, 0.41], "lengths_angstrom": {"Si105–H238": [1.57, 1.55, 1.58, 1.83, 2.13, 2.39, 2.59], "Si109–H238": [2.78, 2.75, 2.68, 2.68, 2.78, 2.92, 3.02], "Si112–H237": [1.5, 1.49, 1.53, 1.81, 2.08, 2.25, 2.3], "H237–H238": [2.2, 1.9, 1.49, 0.97, 0.81, 0.77, 0.77]}}}, "hydrogen's_vibrations_in_r²SCAN": {"moving_atoms_with_all_others_held": ["H237", "H238"], "harmonic_modes_per_cm": {"start": [624, 666, 750, 822, 1657, 2106], "top": ["491i", 674, 947, 1041, 1130, 1318], "end": [390, 442, 593, 704, 747, 3807]}, "zero_point_energy_to_add_eV": {"barrier": {"H": -0.094, "D": -0.066}, "reverse_barrier": {"H": -0.097, "D": -0.069}, "reaction_energy": {"H": 0.004, "D": 0.003}}}, "rates": {"about": "Estimates as (kT/h) exp(−barrier/kT), with any zero-point term above, and with no entropy or tunnelling. They are for atoms that already lie as at that end, so the supply of a reactant isn't in them. A barrier under 0.15 eV has none, nor has a path with no top between its ends, or an end that is held or that lies over a dip. The isotope ratio is from the harmonic partition functions of the modes above. An error of 0.1 eV is a factor of 18 at 125 °C, and of 6 at 400 °C.", "forward at 125 °C": {"log10_per_second": {"HSE06": 4.9, "HISS": 3.3, "r²SCAN": 6.0}, "spread_in_decades": 2.7, "rate_over_that_with_D_for_every_moving_H": 2.5}, "forward at 400 °C": {"log10_per_second": {"HSE06": 8.4, "HISS": 7.5, "r²SCAN": 9.1}, "spread_in_decades": 1.6, "rate_over_that_with_D_for_every_moving_H": 1.9}, "reverse at 125 °C": {"log10_per_second": {"HSE06": 10.6, "HISS": 9.6}, "spread_in_decades": 1.0, "rate_over_that_with_D_for_every_moving_H": 3.3}, "reverse at 400 °C": {"log10_per_second": {"HSE06": 11.8, "HISS": 11.2}, "spread_in_decades": 0.6, "rate_over_that_with_D_for_every_moving_H": 2.4}}, "electrons_in_HSE06": {"gap of Si, eV": 1.13, "start": {"iao_charges": {"H237": -0.09, "H238": -0.22, "Si112": 0.0, "Si105": 0.04, "Si109": 0.52}, "localised orbitals over the valence edge of Si": [{"eV": 0.53, "spin": "both", "filling": 1.0, "largest_shares": {"Si95": 0.24, "H238": 0.12, "Si105": 0.08, "Si114": 0.05}}]}, "top": {"iao_charges": {"H237": 0.0, "H238": -0.14, "Si112": -0.27, "Si105": -0.01, "Si109": 0.53}, "localised orbitals over the valence edge of Si": [{"eV": 0.81, "spin": "both", "filling": 1.0, "largest_shares": {"Si112": 0.2, "H238": 0.12, "H237": 0.09, "Si95": 0.07}}]}, "end": {"iao_charges": {"H237": 0.01, "H238": -0.03, "Si112": -0.42, "Si105": -0.07, "Si109": 0.56}, "localised orbitals over the valence edge of Si": [{"eV": 0.79, "spin": "both", "filling": 1.0, "largest_shares": {"Si112": 0.39, "H237": 0.07}}]}}, "ends_in_HSE06": {"start": [{"atom": "H237", "bonds_angstrom": {"Si112": 1.496}}, {"atom": "H238", "bonds_angstrom": {"Si105": 1.567}}, {"atom": "Si112", "bonds_angstrom": {"H237": 1.496, "Si103": 2.314, "Si104": 2.346, "Si118": 2.354}, "bond_angles_degrees": [95.1, 97.6, 102.2, 114.8, 116.4, 122.8]}, {"atom": "Si105", "bonds_angstrom": {"H238": 1.567, "Si114": 2.335, "Si109": 2.371, "Si97": 2.38}, "bond_angles_degrees": [87.9, 90.0, 94.4, 115.2, 119.7, 125.0]}, {"atom": "Si109", "bonds_angstrom": {"O222": 1.651, "Si105": 2.371, "Si100": 2.432, "Si110": 2.488}, "bond_angles_degrees": [99.3, 106.6, 109.1, 110.2, 115.3, 116.0]}], "end": [{"atom": "H237", "bonds_angstrom": {"H238": 0.769}}, {"atom": "H238", "bonds_angstrom": {"H237": 0.769}}, {"atom": "Si112", "bonds_angstrom": {"Si103": 2.278, "Si104": 2.312, "Si118": 2.317}, "bond_angles_degrees": [113.1, 113.8, 119.0]}, {"atom": "Si105", "bonds_angstrom": {"Si95": 2.353, "Si114": 2.359, "Si97": 2.386, "Si109": 2.395}, "bond_angles_degrees": [91.5, 100.3, 110.0, 112.8, 115.5, 121.1]}, {"atom": "Si109", "bonds_angstrom": {"O222": 1.644, "Si105": 2.395, "Si100": 2.421, "Si110": 2.502}, "bond_angles_degrees": [101.6, 106.7, 107.2, 109.2, 113.5, 117.3]}]}, "near_atoms_in_HSE06_angstrom": {"start": {"H238": [0.14, -0.01, 0.03], "H237": [-1.91, -0.71, -0.22], "Si105": [0.17, 1.09, -1.08], "O222": [-1.64, 1.39, 1.42], "Si109": [-1.8, 1.99, -0.1], "Si112": [-1.74, -2.2, -0.18], "N125": [2.25, -1.07, 1.26], "Si97": [0.21, -0.6, -2.75], "Si104": [0.26, -2.5, -1.37], "Si163": [1.08, -1.04, 2.57], "Si114": [2.17, 2.04, -0.34], "Si113": [2.11, -2.43, 0.13], "O205": [2.67, 1.57, 1.2], "Si180": [-1.57, 0.66, 2.86], "N132": [0.0, 0.15, 3.37], "N139": [0.1, -2.47, 2.42], "Si118": [-1.62, -2.43, 2.16], "Si182": [3.49, 0.19, 1.42], "N134": [-2.42, -0.91, 2.78], "Si100": [-3.73, 1.23, -1.36], "Si95": [0.27, 3.11, -2.78], "Si93": [-3.65, -0.69, -2.74], "Si103": [-3.66, -2.66, -1.38], "Si110": [-1.78, 4.47, -0.27], "O213": [-4.76, -1.3, 1.36], "O231": [-3.9, 3.06, 2.31]}, "top, those over 0.1 Å from the start": {"H238": [0.0, 0.0, 0.0], "H237": [-0.76, -0.61, 0.04], "Si105": [0.15, 1.28, -1.28], "Si103": [-3.59, -2.59, -1.34]}, "end, those over 0.1 Å from the start": {"H238": [0.36, 0.02, 0.7], "H237": [-0.26, -0.4, 0.52], "Si105": [0.14, 1.41, -1.44], "Si112": [-1.73, -2.01, -0.18], "O205": [2.56, 1.49, 1.13], "Si95": [0.23, 3.27, -2.87]}}, "other_routes_in_r²SCAN": ["Its top lies 0.04 eV over the given one's."], "run_times": ["r²SCAN relaxation in our DFT code (236 atoms): 60 s on 16 vCPUs (AMD EPYC).", "r²SCAN single point with a search for lower states in our DFT code, 5 runs (235 to 237 atoms): 93 to 242 s each on 16 vCPUs (AMD EPYC, Intel Xeon).", "sketches of the reaction's routes from a model of springs: 10 s on 2 vCPUs (AMD EPYC).", "searches for saddles and their ends with a learned potential, and not DFT (237 atoms): 98 s on one shared H100.", "r²SCAN single point in our DFT code, 4 runs (237 atoms): 45 to 77 s each on 16 vCPUs (AMD EPYC, Intel Xeon).", "r²SCAN relaxation of a reaction's end in our DFT code, 9 runs (235 to 237 atoms): 64 to 192 s each on 16 vCPUs (AMD EPYC, Intel Xeon).", "r²SCAN elastic band in our DFT code, 2 runs (237 atoms): 824 to 1,325 s each on 16 vCPUs (AMD EPYC).", "HSE06 relaxation in our DFT code (236 atoms): 245 s on 16 vCPUs (AMD EPYC).", "HSE06 single point with a search for lower states in our DFT code, 2 runs (235 to 236 atoms): 29 to 30 s each on one H200.", "HSE06 relaxation of a reaction's end in our DFT code (237 atoms): 536 s on 16 vCPUs (Intel Xeon).", "HSE06 relaxation of a reaction's end in our DFT code (237 atoms): 15 s on one H100.", "HSE06 elastic band in our DFT code (237 atoms): 79 s on one H100.", "HSE06 single point with a search for lower states in our DFT code, 3 runs (237 atoms): 30 s each on one H100.", "HSE06 relaxation of a reaction's end in our DFT code (235 atoms): 18 s on one H200.", "HISS single point with a search for lower states in our DFT code, 3 runs (237 atoms): 44 to 47 s each on one H100.", "HISS single point with a search for lower states in our DFT code, 2 runs (235 to 236 atoms): 48 to 56 s each on one H200.", "r²SCAN displacements of hydrogen in our DFT code, 3 runs (237 atoms): 220 to 733 s each on 16 vCPUs (AMD EPYC, Intel Xeon)."]}